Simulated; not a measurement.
{"formula": "Al2CS", "space_group": "I-42d", "property": "point defect", "of": {"defect": "B on C's site"}, "method": {"name": "r²SCAN supercell at one k-point, searched from several starting structures in PBEsol, corrected for its size, and set against HSE06's band edges", "program": "VASP 6.6.1, with our DFT code for the band edges and the permittivity, and pydefect 0.10.1 for the correction", "known_error": "Twenty-four acceptors' levels were 0.26 eV from measured ones on average, and mostly too deep; formation energies were 0.5 eV off for Schottky and Frenkel pairs, nearly all in halides, and a like calculation of neutral oxygen vacancies was 0.8 eV off."}, "notes": ["Charges from +3 to −1 were calculated, in a supercell of 64 atoms whose images lie 10.0 Å apart. There, at one mean-value k-point, away from Γ, VASP relaxed 16 defect structures with PBEsol, and then, with r²SCAN, the best at each charge that the defect held. A relaxation stops, often at its first step in the second functional, once it is predicted to gain under 4 meV more in the first or 8 meV in the second, and that gain is counted. One that runs out of steps may have up to 50 meV left. The size correction (after Kumagai and Oba) uses a static permittivity of 8.9 to 10.4 by axis.", "Aligned by the mean electrostatic potential, HSE06's valence-band top lies 0.47 eV below r²SCAN's, and its conduction-band bottom 0.01 eV below r²SCAN's, whose gap is 2.07 eV with the supercell's settings. Unless it is said below, a deep level stays put while those edges move, so its depth changes by that edge's shift.", "The remaining notes are on the crystal's structure and ground state.", "The gap in r²SCAN is typically 20 to 30% too narrow, by our tests."], "caution": "Some of these results are doubtful; see the notes after them.", "values": {"host_band_gap_eV": 2.52, "stable_charges": [2, 1, 0, -1], "transition_levels": [{"charges": "+2/+1", "above_valence_band_eV": 0.14, "below_conduction_band_eV": 2.38}, {"charges": "+1/0", "above_valence_band_eV": 0.82, "below_conduction_band_eV": 1.71}, {"charges": "0/-1", "above_valence_band_eV": 1.63, "below_conduction_band_eV": 0.9}], "formation_energy_with_fermi_level_at_valence_band_top_eV": {"+3": 1.66, "+2": 1.06, "+1": 1.2, "0": 2.02, "-1": 3.65}, "formation_energy_with_fermi_level_in_mid_gap_eV": 2.02, "growth_for_these_energies": {"favours_the_defect": "most", "chemical_potentials_from_elements_at_0_K_eV": {"B": -0.06, "C": -0.4}, "in_equilibrium_with": ["solid Al₄CS₄ from our own calculations", "solid B₄C from the Materials Project", "solid Al₃BC from our own calculations"]}, "unpaired_electrons": {"+2": 3, "+1": 2, "0": 1, "-1": 0}, "capture_of_a_carrier": {"charge_before": -1, "captures": "hole", "zero_phonon_line_eV": 1.63, "relaxation_energy_eV": 0.44, "mean_phonon_energy_meV": 53, "huang_rhys_factor": 8.3, "classical_barrier_to_nonradiative_capture_eV": 0.8, "emission_peak_if_radiative_eV": 1.19, "emission_width_at_300_K_eV": 0.41}}, "structure": {"cell": {"a": 5.015, "c": 9.68}, "sites": [["Al", "8d", 0.1762, 0.25, 0.125], ["C", "4a", 0, 0, 0], ["S", "4b", 0, 0, 0.5]], "relaxed_in": "r²SCAN", "starting_structure": "a calculated one from the Open Quantum Materials Database"}, "ground_state": {"method": "r²SCAN", "program": "our DFT code", "energy_above_hull_meV_per_atom": 0, "magnetic_order": "none"}, "notes_on_the_results": {"notes": ["At a charge of −1, it has 4 Al at 2.00 Å, where C had 4 Al at 1.95 Å. At a charge of 0, with one unpaired electron and 52% of the atoms' spin on one B, it has 4 Al at 2.06 Å, where C had 4 Al at 1.95 Å. At a charge of +1, with two unpaired electrons and 51% of the atoms' spin on one B, it has 4 Al at 2.11 to 2.15 Å, where C had 4 Al at 1.95 Å. At a charge of +2, with three unpaired electrons and 46% of the atoms' spin on one B, it has 4 Al at 2.20 Å, where C had 4 Al at 1.95 Å.", "At a charge of −1 the defect can capture a hole from the valence-band top, which frees 1.63 eV. The atoms then move, by 1.5 amu^½ Å in mass-weighted distance, and give 0.44 eV to phonons, so the emission peaks at 1.19 eV. Of that relaxation, 0.12 eV is the correction for the cell's size, mostly for the ions' polarisation beyond it. The motion and its forces are only those within the cell. By the forces that set off that motion, the phonons' mean energy is 53 meV, and so the Huang–Rhys factor is 8.3. That makes the band 0.36 eV wide at half its height in the cold, and 0.41 eV at 300 K. The two states' parabolas cross 0.80 eV up, which is the classical barrier to capture without light. Any error in HSE06's gap passes into these energies. Stiff modes rule the phonons' mean energy, so the Huang–Rhys factor is a lower bound. In our tests in GaN, this method's emission peaks were 0.15 to 0.9 eV too low.", "That near the valence-band top, and at so high a charge, (+2/+1) may not lie in the gap at all, given the error of the correction for the cell's size.", "At a charge of +3, where it isn't stable, the last carriers may be the band's own, which only so small a cell holds near the defect. The level (+2/+1) lies inside r²SCAN's own valence band, and would leave the gap if it moved with that edge to HSE06's. Each charge's spin was chosen at a k-point that splits degenerate levels, and in PBEsol unless another came close there, so a higher one may be the true one. Only the nearest neighbours are listed, so longer bonds may be left out. HSE06 often makes so wide a gap too narrow, by a few tenths of an eV or, in the widest, by over 2 eV, so levels may lie further from one edge or both than is given, and one just inside the true gap may be missed. The edges' error also passes into the formation energies of charged states, and of those with a shallow or localised carrier."]}, "run_times": {"this_property": ["Our DFT code, r²SCAN single point (8 atoms, 75 k-points): 3 s on 4 vCPUs (AMD EPYC 9R45).", "Our DFT code, HSE06 single point with band energies (8 atoms, 75 k-points, bands at 2 k-points): 16 s on 16 vCPUs (Intel Xeon).", "Our DFT code, r²SCAN single point with band energies (8 atoms, 147 k-points, bands at 4 k-points): 3 s on 4 vCPUs (AMD EPYC 9R45).", "Our DFT code, r²SCAN DFPT Γ-point phonons, permittivity and Born charges with their ground state (8 atoms, 128 k-points, further k-points of its own for the field's response): 12 s on 16 vCPUs (Intel Xeon).", "pydefect, finite-size charge corrections, 19 runs: 2 to 3 s each on 4 vCPUs (AMD EPYC), summing to 50 s.", "Its runs, timed or not, include those on the perfect crystal, and any on an element, but not those behind its hull of competing phases."]}}